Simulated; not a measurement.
{"formula": "YMgSn", "space_group": "Pnma", "property": "Mössbauer parameters", "of": {"nucleus": "119Sn"}, "method": {"name": "r²SCAN", "program": "dft", "known_error": "In our tests its isomer shifts missed 27 measured ones by 0.12 mm/s on average, and its splittings were typically a quarter off, and too large for tin(II)."}, "notes": ["The parameters are for atoms at rest. Velocities are for the γ ray of 23.87 keV. The splitting has the sign of eQVzz, for the excited level's tabulated quadrupole moment Q of −132 mb (Stone, IAEA, INDC(NDS)-0833, 2021).", "The hyperfine field rests on the calculated magnetic order, leaves out its orbital and dipolar parts, and isn't given as a value. At Sb in Pd₂MnSb it was 15% too large (Phys. Rev. C 13, OSTI 7362589).", "The isomer shift is against CaSnO₃ or SnO₂, from the density at the nucleus by a straight line that is fitted to the measured shifts of 27 sites. How well it ranks similar crystals hasn't been tested.", "Spin–orbit coupling is left out, which can move the gradients at and beside Sn. In our tests it moved some heavy elements' by next to nothing, and Bi's in Bi₂Se₃ by over half.", "The gradients are those of the magnetic state, whose order, uneven filling of the orbitals or slight distortion can give a site a gradient or an asymmetry that the structure's symmetry forbids."], "caution": "The crystal's structure or ground state is in some doubt; see the notes after the results.", "values": {"sites": {"Sn": {"isomer_shift_mm_per_s": 1.77, "quadrupole_splitting_mm_per_s": -0.95, "Vzz_1e21_V_per_m2": 11.5, "asymmetry": 0.02, "Vzz_axis": "at 51° to its shortest bond (to Mg)", "contact_hyperfine_field_T": null}}}, "structure": {"cell": {"a": 7.529, "b": 4.486, "c": 9.02}, "sites": [["Y", "4c", 0.0295, 0.25, 0.1746], ["Mg", "4c", 0.1468, 0.25, 0.5623], ["Sn", "4c", 0.2631, 0.25, 0.8752]], "relaxed_in": "r²SCAN", "starting_structure": "a calculated one from the Open Quantum Materials Database"}, "ground_state": {"method": "r²SCAN", "program": "dft", "energy_above_hull_meV_per_atom": 41, "magnetic_order": "ferromagnetic"}, "notes_on_the_results": {"notes": ["At Sn the calculation gives a contact hyperfine field of +1.6 T, counted as positive along the crystal's net spin moment.", "By Löwdin's projections, Sn's valence shell holds 1.48 s and 3.82 p electrons, of which the p orbital along the axis of Vzz holds 1.24 electrons, and the two across it 1.29 each on average. These counts move charge from anions to cations, so they compare only between sites with like neighbours, and to about 0.03 electron. In our tests an imbalance of under 0.2 electron followed the gradient poorly. In a few test crystals an s electron was worth about +3.6 mm/s of shift, and a p electron −0.4.", "The remaining notes are on the crystal's structure and ground state.", "The crystal lies 41 meV per atom above another structure of this formula, one built by analogy with a form of TbMgSn, in space group I4/mmm.", "DFT often gives a metal weak moments that the real one lacks, so this one's may not be real."]}, "run_times": {"this_property": ["r²SCAN single point with electric field gradients, 2 runs (12 atoms, spin-polarised): 36 s (320 k-points) and 67 s (600 k-points) on 16 vCPUs (AMD EPYC).", "r²SCAN single point, 2 runs (12 atoms, 320 k-points, spin-polarised): 82 to 83 s each on 16 vCPUs (Intel Xeon).", "Together these used 71 vCPU-minutes."]}}